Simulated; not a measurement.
{"formula": "CaMnF6", "space_group": "R-3", "property": "surface energy and band edges", "of": {"face": "(1 0 -1 1)", "termination": "half a plane of Ca, with F at 0.64 Å beneath it as cut"}, "method": {"name": "r²SCAN+U (U = 1.7 eV on Mn) on a slab", "program": "dft"}, "notes": ["The cut leaves half of one plane on each side, and a face that ends in a whole plane can have very different values.", "The cut breaks 11.6 Ca–F (2.26 Å) bonds per nm², for the two new faces together.", "With a U, the d or f electrons at a face may have several states, and no other was sought.", "The slab is bare and stoichiometric. A learned potential (PET-OMat) chose its cut and starting positions, from which r²SCAN+U relaxed it, with its middle held.", "The remaining notes are on the crystal's structure and ground state.", "In our tests on five chlorides and bromides, the gap in r²SCAN with a U was up to 1.5 eV too narrow. We have tested no fluoride, whose gap may be several eV too narrow.", "r²SCAN+U can choose the wrong magnetic order, or give one to a crystal that really has none."], "caution": "Some of these results are doubtful; see the notes after them.", "structure": {"cell": {"a": 5.196, "c": 14.225}, "sites": [["Ca", "3a", 0, 0, 0], ["Mn", "3b", 0, 0, 0.5], ["F", "18f", 0.01, 0.2883, 0.5738]], "relaxed_in": "r²SCAN+U (U = 1.7 eV on Mn)", "starting_structure": "a calculated one from the Materials Project", "slab": {"atoms": 48, "thickness_A": 12.9, "surface_cell": {"a": 5.2, "b": 9.95, "gamma": 90.0}}}, "values": {"surface_energy_J_per_m2": null, "ionisation_energy_eV": null, "electron_affinity_eV": null}, "ground_state": {"method": "r²SCAN+U", "program": "dft", "energy_above_hull_meV_per_atom": 0, "magnetic_order": "ferromagnetic", "kind_of_order_is_decided_in_this_method": false}, "notes_on_the_results": {"notes": ["More than 3.5 Å below the face, neighbouring atoms move 1.0 Å against each other as the slab relaxes, so it may no longer be a piece of this crystal. So its figures are unreliable, and none is given as a value.", "The remaining notes are on the crystal's structure and ground state.", "The magnetic order is undecided, since the lowest states are too close to rank with confidence.", "The gap depends on the order: in r²SCAN+U and on the same k-points, another state, with opposed spins and no net moment, has a gap that is 0.06 eV wider."], "on_the_method": {"known_error": "None applies, since it gives no value."}}, "run_times": {"this_property": ["The learned potential PET-OMat, first guess at the structure, which DFT may not use (8 atoms): 9 s on 4 vCPUs (AMD EPYC).", "The learned potential PET-OMat, screening and relaxations of candidate slabs, 3 runs (at most 96 atoms): from 73 s (1 face) to 8.7 min (14 faces) on 16 vCPUs (AMD EPYC), summing to 12 min.", "r²SCAN+U relaxation in a fixed cell (24 atoms, 12 k-points, spin-polarised, cell with vacuum, 6 steps): 82 s on 4 vCPUs (Intel Xeon 6975P-C).", "r²SCAN+U relaxation in a fixed cell, 2 runs (48 atoms, 8 k-points, spin-polarised, cell with vacuum): 87 s (10 steps) and 97 s (8 steps) on 16 vCPUs (AMD EPYC).", "r²SCAN+U single point, 6 runs (spin-polarised): from 10 s (8 atoms, 112 k-points) to 2.7 min (48 atoms, 12 k-points, cell with vacuum) on 4 vCPUs, summing to 6.8 min.", "r²SCAN+U relaxation in a fixed cell (40 atoms, 12 k-points, spin-polarised, cell with vacuum, 6 steps): 97 s on 16 vCPUs (Intel Xeon).", "r²SCAN+U single point, 2 runs (spin-polarised, cell with vacuum): 20 s (24 atoms, 9 k-points) and 81 s (40 atoms, 16 k-points) on 16 vCPUs (Intel Xeon).", "r²SCAN+U single point with band energies (40 atoms, 16 k-points, bands at 38 k-points, spin-polarised, cell with vacuum): 2.1 min on 16 vCPUs (Intel Xeon).", "r²SCAN+U single point with band energies (8 atoms, 4×4×4 k-mesh, bands at 1 k-point, spin-polarised): 9 s on 4 vCPUs (Intel Xeon).", "HSE06 single point with band energies (8 atoms, 4×4×4 k-mesh, bands at 1 k-point, spin-polarised): 13 s on 16 vCPUs (AMD EPYC).", "HSE06 single point (24 atoms, 9 k-points, spin-polarised, cell with vacuum): 30 s on 16 vCPUs (AMD EPYC).", "Together these used 6.3 vCPU-hours.", "These runs were for 3 cuts of its faces together."]}}